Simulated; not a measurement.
{"formula": "BaPd(IO3)4", "space_group": "P1", "property": "relaxed structure and ground state", "method": {"name": "PBE", "program": "dft", "in_general": "The crystal is relaxed with density functional theory in a plane-wave PAW code, using PBE, a GGA functional, with spin. DFT starts from a learned potential's guess (PET-MAD or PET-OMat) where that lies near the starting structure, and from the starting structure too where the guess goes far. A few collinear magnetic orders are tried wherever a moment survives, and the relaxation keeps the starting symmetry unless such an order lowers it. All this is at 0 K, for perfectly ordered crystals, without zero-point energy, spin–orbit coupling, a Hubbard U or long-range dispersion forces."}, "structure": {"cell": {"a": 6.064, "b": 7.549, "c": 8.211, "alpha": 105.16, "beta": 95.36, "gamma": 112.72}, "sites": [["Ba", "1a", -0.0052, -0.0009, 0.0035], ["Pd", "1a", 0.2263, 0.9999, 0.4711], ["I", "1a", 0.3043, 0.7088, 0.6966], ["I", "1a", 0.2933, 0.6354, 0.1756], ["I", "1a", 0.6027, 0.3472, 0.8465], ["I", "1a", 0.681, 0.2973, 0.3369], ["O", "1a", 0.0225, 0.3908, 0.0848], ["O", "1a", 0.0923, 0.8014, 0.6006], ["O", "1a", 0.1052, 0.782, 0.239], ["O", "1a", 0.1816, 0.7183, 0.8938], ["O", "1a", 0.2988, 0.2246, 0.6914], ["O", "1a", 0.3435, 0.1972, 0.3381], ["O", "1a", 0.4037, 0.6275, 0.3865], ["O", "1a", 0.4694, 0.2994, 0.0322], ["O", "1a", 0.5848, 0.946, 0.7755], ["O", "1a", 0.6303, 0.6059, 0.8876], ["O", "1a", 0.7006, 0.0597, 0.2337], ["O", "1a", 0.8121, 0.3501, 0.5634]], "relaxed_in": "PBE", "starting_structure": "a measured one from the Crystallography Open Database", "before_relaxation": {"space_group": "P1", "cell": {"a": 5.753, "b": 7.33, "c": 8.119, "alpha": 105.49, "beta": 94.39, "gamma": 112.42}, "sites": [["Ba", "1a", 0, 0, 0], ["Pd", "1a", 0.2128, 0.9973, 0.4757], ["I", "1a", 0.2985, 0.6913, 0.6889], ["I", "1a", 0.3077, 0.6441, 0.1756], ["I", "1a", 0.6072, 0.3428, 0.8489], ["I", "1a", 0.6821, 0.307, 0.3455], ["O", "1a", 0.0314, 0.3975, 0.0949], ["O", "1a", 0.0744, 0.7745, 0.5884], ["O", "1a", 0.1074, 0.7906, 0.2329], ["O", "1a", 0.1694, 0.6942, 0.8845], ["O", "1a", 0.2884, 0.212, 0.7066], ["O", "1a", 0.3424, 0.2166, 0.3568], ["O", "1a", 0.4244, 0.6466, 0.3865], ["O", "1a", 0.4844, 0.3097, 0.0453], ["O", "1a", 0.5784, 0.938, 0.7711], ["O", "1a", 0.6264, 0.6029, 0.8772], ["O", "1a", 0.6944, 0.0628, 0.227], ["O", "1a", 0.8134, 0.3406, 0.5641]]}}, "values": {"volume_Å3_per_atom": 18.14, "density_g_per_cm3": 4.8, "formation_energy_eV_per_atom": -0.666, "band_gap_eV": 1.91, "least_direct_gap_eV": 1.94, "magnetic_order": "none"}, "measured": ["Measured at an unlisted temperature: a = 5.753 Å, b = 7.330 Å, c = 8.119 Å, α = 105.49°, β = 94.39° and γ = 112.42° (Sun et al., Inorganic Chemistry, 2010; COD 4316840). The relaxed volume is 9.3% larger. In the measured cell, the relaxed fractional coordinates put every atom within 0.19 Å of its measured place."], "notes_on_the_results": {"notes": ["Relaxed BaPd(IO₃)₄: space group P1, 18 atoms in the primitive cell, 18.14 Å³ per atom, 4.80 g/cm³", "Neighbours: Ba has 9 O (8 at 2.76 to 3.02 and 1 at 3.46 Å) [1 more O at 3.69 Å]. Pd has 4 O (1 at 2.00, 1 at 2.01 and 2 at 2.02 Å) [PdO₄ square, angles 86 to 94°]. I1, I2, I3 and I4 have 3 O at 1.82 to 1.89 Å [IO₃ trigonal pyramid]. O1, O4, O8, O9, O10 and O11 have 1 I at 1.83 to 1.84 Å and 1 Ba at 2.76 to 2.83 Å. O2 has 1 I at 1.89 Å, 1 Pd at 2.02 Å (I–O–Pd 118°) and 1 Ba at 3.46 Å. O3 and O6 have 1 I at 1.89 Å, 1 Pd at 2.01 to 2.02 Å (I–O–Pd 115 to 118°) and 1 Ba at 2.93 to 3.02 Å. O5 has 1 I at 1.87 Å and 1 Pd at 2.00 Å (I–O–Pd 121°). O7 and O12 have 1 I at 1.82 to 1.83 Å. The shortest Ba–Pd distance is 3.96 Å.", "Formation energy: −0.666 eV per atom, from bcc Ba (space group Im-3m), fcc Pd (space group Fm-3m), solid I₂ (space group Cmce) and O₂ molecules.", "Magnetism: no moments survive from a start with parallel spins.", "Band gap (PBE): 1.91 eV, indirect, from the zone-boundary point k = (0, 0, 0.5) to the zone-boundary point k = (0.5, 0, −0.5). The least direct gap is 1.94 eV, at the zone-boundary point k = (0.5, 0, −0.5). Here k is in the reciprocal axes of the conventional cell."]}, "run_times": {"this_calculation": ["PBE single point (18 atoms, 36 k-points, spin-polarised): 43 s on 4 vCPUs (Intel Xeon).", "PBE single point (18 atoms, 120 k-points): 12 s on 16 vCPUs (AMD EPYC).", "PBE relaxation (18 atoms, 36 k-points, 8 steps): 11 s on 16 vCPUs (AMD EPYC).", "PBE single point with band energies, 3 runs (18 atoms, 36 k-points): from 10 s (bands at 45 k-points) to 16 s (bands at 155 k-points) on 16 vCPUs (AMD EPYC), summing to 39 s.", "Together these used 19 vCPU-minutes."]}}